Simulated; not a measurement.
{"formula": "RbMgAsI6", "space_group": "P312", "property": "point defect", "of": {"defect": "interstitial As"}, "method": {"name": "r²SCAN+rVV10 supercell at one k-point, searched from several starting structures in PBEsol, corrected for its size, and set against HSE06's band edges", "program": "VASP 6.6.1, with our DFT code for the band edges and the permittivity, and pydefect 0.10.1 for the correction"}, "notes": ["Charges from +3 to −1 were calculated, in a supercell of 54 atoms whose images lie 12.9 Å apart. There, at one mean-value k-point, away from Γ, VASP relaxed 20 defect structures with PBEsol, and then, with r²SCAN+rVV10, the best at each charge that the defect held. A relaxation stops, often at its first step in the second functional, once it is predicted to gain under 4 meV more in the first or 8 meV in the second, and that gain is counted. One that runs out of steps may have up to 50 meV left. The size correction (after Kumagai and Oba) uses a static permittivity of 5.6 to 13.1 by axis.", "Each charge's spin was chosen at a k-point that splits degenerate levels, and in PBEsol unless another came close there, so a higher one may be the true one. Only its likeliest places were calculated, so a lower one may have been missed. Only the nearest neighbours are listed, so longer bonds may be left out.", "The remaining notes are on the crystal's structure and ground state.", "The gap of a halide in r²SCAN+rVV10 is typically 25 to 35% too narrow, by our tests.", "With spin–orbit coupling a gap in r²SCAN+rVV10 is usually too narrow, so it needn't be nearer the real one than the gap without."], "caution": "Some of these results are doubtful; see the notes after them.", "values": {"stable_charges": null, "transition_levels": null, "formation_energy_with_fermi_level_at_valence_band_top_eV": null, "formation_energy_with_fermi_level_in_mid_gap_eV": null}, "structure": {"cell": {"a": 7.432, "c": 7.933}, "sites": [["Rb", "1a", 0, 0, 0], ["Mg", "1d", "1/3", "2/3", 0.5], ["As", "1f", "2/3", "1/3", 0.5], ["I", "6l", 0.3695, 0.003, 0.7104]], "relaxed_in": "r²SCAN+rVV10", "starting_structure": "a calculated one from the Alexandria database"}, "ground_state": {"method": "r²SCAN+rVV10", "program": "our DFT code", "energy_above_hull_meV_per_atom": 56, "magnetic_order": "none"}, "notes_on_the_results": {"notes": ["The band edges are HSE06's, by our DFT code, 3.2 eV apart. Aligned by the mean electrostatic potential, HSE06's valence-band top lies 0.28 eV below r²SCAN+rVV10's, and its conduction-band bottom 0.22 eV above r²SCAN+rVV10's, whose gap is 2.71 eV with the supercell's settings. These values leave out spin–orbit coupling, which narrows the ground state's gap by 0.27 eV. Unless it is said below, a deep level stays put while those edges move, so its depth changes by that edge's shift.", "The defect's levels aren't settled, since at a charge of +3 the whole cell rearranged. Started from the same rearrangement, the perfect supercell gains nothing that matters in PBEsol, so the rearrangement is the defect's own, and reaches too far for this cell.", "The study goes on without counting those runs of the defect, so none of the numbers below is settled. As the Fermi level rises through the gap, the defect's charge goes from +3 to +1, then 0, then −1. (+3/+1) lies 0.80 eV above the valence-band top and 2.42 eV below the conduction-band bottom. It takes more than one electron at once (negative U), and there the charge +2 lies 0.52 eV higher. (+1/0) lies 1.66 eV above the valence-band top and 1.56 eV below the conduction-band bottom. (0/−1) lies 1.71 eV above the valence-band top and 1.51 eV below the conduction-band bottom.", "At a charge of +3, it has 6 I at 2.87 to 2.91 Å. At a charge of +1, it has 1 As at 2.49 Å and 3 I at 2.67 to 2.91 Å, and one As atom has moved 1.3 Å away from it. At a charge of 0, with one unpaired electron and 62% of the atoms' spin on one As, it has 1 As at 2.50 Å, 1 I at 2.56 Å and 1 Mg at 2.98 Å, and one I atom has moved 1.9 Å away from it. At a charge of −1, it has 1 As at 2.47 Å, 1 I at 2.60 Å and 1 Mg at 2.65 Å, and one I atom has moved 1.9 Å away from it.", "Formation energy, not settled: 1.13 eV with the Fermi level in mid-gap (−2.08 eV at the valence-band top and −0.33 eV at the conduction-band bottom), with a chemical potential, counted from the element at 0 K, of 0.00 eV for As, in equilibrium with elemental As and solid AsI₃ from the Materials Project. By these energies the crystal can't form from I₂ at 1000 K and 1 bar (−1.06 eV for I), so, of the growths that its competing phases allow, the one that needs the least of that gas is taken, whether or not it is the best. Where the energy is below zero, the defect would form until it had moved the Fermi level. These energies put the crystal 56 meV per atom above its competing phases of other formulas, so it is taken as level with them, which narrows the chemical potentials' range or fixes them.", "At a charge of 0 the defect can capture a hole from the valence-band top, which frees 1.66 eV. Its luminescence isn't settled, since its levels aren't, so these numbers are only for information. The atoms then rearrange, by 42.5 amu^½ Å in mass-weighted distance, and give 1.46 eV to phonons, so the emission peaks at 0.19 eV. Of that relaxation, 0.03 eV is the correction for the cell's size, mostly for the ions' polarisation beyond it. The motion and its forces are only those within the cell. An atom moves by 1.5 Å or more, so that distance is too long if a like site lies nearer. By the forces that set off that motion, the phonons' mean energy is 6 meV, and so the Huang–Rhys factor is 228. That makes the band 0.23 eV wide at half its height in the cold, and 0.65 eV at 300 K. The two states' parabolas cross 0.01 eV up, which is the classical barrier to capture without light. Any error in HSE06's gap passes into these energies.", "At a charge of +3 and −1 at least one starting structure didn't settle, or rearranged the whole cell, and is left out. The search stops at a charge of +3, though the defect has more electrons to lose. So a level may be missing, and the formation energy too high where the Fermi level is low.", "These further numbers aren't settled. Another state at a charge of +3 isn't counted, since the whole cell rearranged. If it is counted, then by r²SCAN+rVV10's own states, at +3, +2, +1, 0 and −1, (+3/+1) lies 1.28 eV above the valence-band top."], "on_the_method": {"known_error": "This sort of defect wasn't checked systematically, but donors' levels deeper than 0.1 eV were 0.4 eV from measured ones on average, and anion vacancies' 0.6 eV; formation energies were 0.5 eV off for Schottky and Frenkel pairs, nearly all in halides, and a like calculation of neutral oxygen vacancies was 0.8 eV off."}}, "run_times": {"this_property": ["Our DFT code, r²SCAN single point, 2 runs (9 atoms): 11 s (3×3×3 k-mesh) and 23 s (5×5×5 k-mesh) on 4 vCPUs (Intel Xeon).", "Our DFT code, r²SCAN single point with band energies, 4 runs (9 atoms): from 13 s (4×4×4 k-mesh, bands at 4 k-points) to 30 s (3×3×3 k-mesh, bands at 36 k-points) on 4 vCPUs (Intel Xeon), summing to 1.7 min.", "Our DFT code, HSE06 single point with band energies (9 atoms, 3×3×3 k-mesh, bands at 4 k-points): 74 s on 16 vCPUs (Intel Xeon).", "Our DFT code, r²SCAN DFPT Γ-point phonons, permittivity and Born charges with their ground state (9 atoms, 4×4×4 k-mesh, further k-points of its own for the field's response): 75 s on 16 vCPUs (Intel Xeon).", "pydefect, finite-size charge corrections, 25 runs: 2 to 3 s each on 4 vCPUs (AMD EPYC), summing to 64 s.", "Its runs, timed or not, include those on the perfect crystal, and any on an element, but not those behind its hull of competing phases."]}}